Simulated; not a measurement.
{"formula": "CsLiTlSb", "space_group": "R3m", "property": "refractive index and optical absorption", "method": {"name": "r²SCAN with spin–orbit coupling, by independent particles, with the shift that would give HSE06's gap without the coupling, and without excitons, local fields or phonons", "program": "dft", "known_error": "In our tests it missed 15 measured gaps of compounds of Tl, Pb or Bi by 0.4 eV on average, mostly too low, and eight refractive indices were 4% too high."}, "notes": ["Each transition is smeared by 0.1 eV, which limits how well an onset is placed.", "The remaining notes are on the crystal's structure and ground state.", "Without spin–orbit coupling, a narrow gap in r²SCAN+rVV10 of a compound of Sb, Te, Hg or Tl can be too wide as well as too narrow.", "With spin–orbit coupling a gap in r²SCAN+rVV10 is usually too narrow, so it needn't be nearer the real one than the gap without."], "caution": "Some of these results are doubtful; see the notes after them.", "structure": {"cell": {"a": 4.787, "c": 21.315}, "sites": [["Cs", "3a", 0, 0, 0], ["Li", "3a", 0, 0, 0.1969], ["Tl", "3a", 0, 0, 0.79], ["Sb", "3a", 0, 0, 0.5346]], "relaxed_in": "r²SCAN+rVV10", "starting_structure": "a calculated one from the Alexandria database"}, "values": {"refractive_index_at_long_wavelengths": 3.26, "electronic_permittivity": 10.6, "refractive_index_at_589_nm": 3.78, "refractive_index_at_589_nm_by_polarisation": {"across c": 4.04, "along c": 3.21}, "birefringence_at_long_wavelengths": 0.36, "birefringence_at_589_nm": 0.831, "abbe_number": null, "onset_of_direct_absorption_at_1_per_μm_eV": 0.9, "onset_above_band_gap_eV": 0.31, "onset_of_direct_absorption_at_10_per_μm_eV": 1.48, "direct_absorption_at_589_nm_per_μm": 25, "efficiency_of_an_ideal_solar_cell_0.5_μm_thick_by_direct_absorption_percent": 14.7}, "ground_state": {"method": "r²SCAN+rVV10", "program": "dft", "energy_above_hull_meV_per_atom": 15, "magnetic_order": "none"}, "notes_on_the_results": {"notes": ["Every transition is moved up by 0.12 eV, which without the coupling would make the least direct gap 1.20 eV, as in HSE06. The coupling narrows r²SCAN's least direct gap by 0.32 eV, to 0.76 eV, which the shift makes 0.88 eV. It narrows r²SCAN's band gap by 0.28 eV, and the same change turns the 0.87 eV in HSE06 into 0.59 eV.", "Some polarisation reaches 1 per μm at 0.88 eV, and at 0.98 eV all of them do, a spread of 0.10 eV. By axis, it is first reached at 0.98 eV across c and 0.88 eV along c.", "Up to 8 eV, the mean ε₂, smoothed by 0.1 eV, has peaks of 14 at 2.5 eV and 12 at 3.9 eV.", "Light of 589 nm lies above the direct gap, so the index there is the real part of a complex one, which we haven't tested and which can change fast with the wavelength. The mean index doesn't rise from 656 nm to 486, where it is 3.72 and 3.20, so it has no Abbe number.", "Sunlight (AM1.5G) offers 62.5 mA/cm² above the band gap of 0.59 eV, of which a film 500 nm thick on a mirror, with no reflection at its front, absorbs 50.0 by direct transitions. With only the radiative loss of a perfect absorber with that gap, a film's efficiency would be 14.7%.", "Without the coupling, by the same functional and shift, absorption would reach 1 per μm at 1.20 eV, which is 0.33 eV above its band gap of 0.87 eV; the spread between polarisations would be 0.12 eV; at 589 nm the absorption would be 30 per μm and the index 3.82; a film's efficiency would be 20.8%.", "The coupling could be strong enough here to have inverted the bands, which this crystal's symmetry wouldn't show. If it has, this isn't an ordinary insulator's spectrum."]}, "run_times": {"this_property": ["r²SCAN single point, 2 runs (4 atoms): 8 s (108 k-points) and 9 s (256 k-points) on 4 vCPUs (Intel Xeon).", "r²SCAN single point with band energies, 4 runs (4 atoms, 196 k-points): from 9 s (bands at 30 k-points) to 19 s (bands at 25 k-points) on 4 vCPUs (Intel Xeon), summing to 54 s.", "HSE06 single point with band energies (4 atoms, 108 k-points, bands at 6 k-points): 24 s on 16 vCPUs (Intel Xeon).", "r²SCAN+SOC single point with band energies (4 atoms, 108 k-points, with a search for the band edges over many further k-points): 6 s on 16 vCPUs (Intel Xeon).", "r²SCAN+SOC ground state and band symmetries (4 atoms, 6×6×6 k-mesh): 20 s on 16 vCPUs (Intel Xeon).", "r²SCAN+SOC single point with independent-particle optics (4 atoms, 256 k-points, 16,384-point k-mesh for the optics, 90 bands): 6.7 min on 16 vCPUs (Intel Xeon).", "r²SCAN single point with independent-particle optics (4 atoms, 256 k-points, 16,384-point k-mesh for the optics, 45 bands): 78 s on 16 vCPUs (Intel Xeon).", "r²SCAN single point with independent-particle optics (4 atoms, 256 k-points, 45 bands, k·p interpolation between the k-points): 26 s on 4 vCPUs (Intel Xeon).", "Together these used 2.5 vCPU-hours."]}}